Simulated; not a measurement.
{"formula": "La2CuZnSi2", "space_group": "P-6m2", "property": "magnetic ground state among collinear orders", "method": {"name": "r²SCAN", "program": "dft", "known_error": "On metals with no moment on V to Ni or in an f shell in our tests, it told rightly whether a magnet has a net moment or is an antiferromagnet in 4 of 7, gave moments to 7 of 18 that have no magnetic order, and made weak magnets' moments several times too large. Its competing phases and elements may have used any of our builds. Put on one zero, their energies agreed within 0.13 meV per atom in nine of ten, but about one magnetic run in fifty ended in another state."}, "notes": ["The moments are spins alone, and a site's is that within a sphere whose radius is about 0.4 of its atom's shortest bond."], "caution": "Some of these results are doubtful; see the notes after them.", "structure": {"cell": {"a": 4.198, "c": 8.681}, "sites": [["La", "2g", 0, 0, 0.2401], ["Cu", "1c", "1/3", "2/3", 0], ["Zn", "1f", "2/3", "1/3", 0.5], ["Si", "1d", "1/3", "2/3", 0.5], ["Si", "1e", "2/3", "1/3", 0]], "relaxed_in": "r²SCAN", "starting_structure": "a calculated one from the Open Quantum Materials Database"}, "values": {"magnetic_order": "ferromagnetic", "kind_of_order_is_decided_in_this_method": false, "net_moment_μB_per_formula_unit": 0.48, "magnetisation_T": 0.042, "site_moments_μB": {"La": 0.07}, "spin_polarisation_at_fermi_level_percent": -12, "list_of_orders": [{"order": "parallel spins", "energy_meV_per_magnetic_atom": 0}, {"order": "no moments", "energy_meV_per_magnetic_atom": 3.1}]}, "ground_state": {"method": "r²SCAN", "program": "dft", "energy_above_hull_meV_per_atom": 6}, "notes_on_the_results": {"notes": ["By their coarse meshes of k-points, the list's energies can be several meV off.", "The polarisation is averaged over about 0.1 eV, and is negative since it favours the minority spin.", "The magnetic order is undecided, since the lowest states are too close to rank with confidence. One of them has no moments, and the values are for another. DFT often gives a metal weak moments that the real one lacks, so this one's may not be real.", "This is the lowest state found from seven collinear starts. The list's distances and energies, per La, are from rougher runs with fewer k-points, on the structure relaxed from parallel spins. With the two compared states relaxed and with the full k-points, the best other state lies 1.3 meV per La higher. Most of the moment lies outside the spheres of the atoms that count as magnetic, so these energies aren't couplings between those atoms' spins."]}}